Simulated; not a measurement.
{"formula": "La2MgIn2", "space_group": "P4/mbm", "property": "plasma frequency and Fermi velocity", "method": {"name": "r²SCAN", "program": "The DFT code and BoltzTraP2 26.3.1", "known_error": "In our tests on 28 metals, its plasma frequencies missed the measured ones by 13% in the median and were mostly too high, most of all in the magnets Fe and FeSn, at 1.7 and 2.6 times the measured."}, "notes": ["BoltzTraP2 interpolated the bands from 1170 irreducible k-points. The sums over the Fermi surface are at 300 K, without spin–orbit coupling. The plasma frequency is Drude's, unscreened. All electrons are taken to have one mean free path λ, which isn't calculated. Correlations that make electrons heavier are left out.", "These are the figures of the magnetic order that is given, and can change much with that order."], "caution": "The crystal's structure or ground state is in some doubt; see the notes after the results.", "values": {"plasma_frequency_eV": 2.75, "rms_fermi_velocity_1e5_m_per_s": 3.52, "resistivity_times_mean_free_path_1e-16_ohm_m2": 24.7, "lowest_plasma_frequency_eV": 2.16, "highest_plasma_frequency_eV": 3.0, "resistivity_times_mean_free_path_along_best_axis_1e-16_ohm_m2": 21.1, "resistivity_times_mean_free_path_along_worst_axis_1e-16_ohm_m2": 37.9, "spin_polarisation_of_current_percent": -14}, "structure": {"cell": {"a": 7.907, "c": 4.941}, "sites": [["La", "4g", 0.165, 0.665, 0], ["Mg", "2b", 0, 0, 0.5], ["In", "4h", 0.3649, 0.8649, 0.5]], "relaxed_in": "r²SCAN", "starting_structure": "a calculated one from the Alexandria database"}, "ground_state": {"method": "r²SCAN", "program": "dft", "energy_above_hull_meV_per_atom": 61, "magnetic_order": "ferromagnetic"}, "notes_on_the_results": {"notes": ["The plasma frequency is 3.00 eV in the ab plane and 2.16 along c, with a root mean square of 2.75.", "The resistivity times λ is 21.1 × 10⁻¹⁶ Ω m² in the ab plane and 37.9 along c, with a harmonic mean of 24.7.", "The mean plasma frequency is 1.80 eV for the majority spin and 2.08 eV for the minority spin, which add in squares. In these sums the two spins have 0.37 and 0.35 states per eV and atom, with root-mean-square velocities of 3.20 and 3.84 × 10⁵ m/s. With one relaxation time, the current's spin polarisation is 14%, in favour of the minority spin.", "The remaining notes are on the crystal's structure and ground state.", "DFT often gives a metal weak moments that the real one lacks, so this one's may not be real."]}, "run_times": {"this_property": ["r²SCAN single point with band energies, 10 runs (10 atoms, 300 k-points, spin-polarised): from 39 s (bands at 80 k-points) to 98 s (bands at 320 k-points) on 16 vCPUs, summing to 11 min.", "BoltzTraP2, band interpolation and Boltzmann transport, 5 runs (10 atoms): from 3 s (18 bands, 36 irreducible k-points) to 13 s (18 bands, 1,170 irreducible k-points) on 4 vCPUs (AMD EPYC), summing to 29 s.", "Together these used 2.9 vCPU-hours."]}}